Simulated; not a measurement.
{"formula": "Li2NpSnSe4", "space_group": "P2/m", "property": "Bader charges", "method": {"name": "r²SCAN, with Bader's analysis of the density", "program": "our DFT code", "known_error": "In our tests on over 100 crystals, our DFT code's and VASP's mean charges of an element differed by 0.01 e in the median, and by about 0.3 e at most, in perchlorates, where our DFT code's match a calculation with all the electrons."}, "notes": ["Sites are numbered by element in the order of the structure's list, and are given only where an element's atoms differ by 0.05 e or more.", "A Bader charge is not an oxidation state: in a salt it's usually smaller, and in an alloy it also counts how the atoms share the space.", "Our own script averages the atoms' charges, and gives any maximum of the density on a bond between two like atoms of a non-metal or metalloid to those atoms.", "The values leave out spin–orbit coupling.", "The remaining notes are on the crystal's structure and ground state.", "A partly filled 5f shell has several states in r²SCAN, and a calculation can end in one that is up to 0.1 eV per atom above the lowest, with another gap and another ranking of the magnetic orders.", "The ground state's moments on neptunium are the spins alone, without the orbital moments that spin–orbit coupling brings. The real moments on neptunium, and their order, may be quite different, or they may vanish.", "r²SCAN puts the filled 5f levels of neptunium too high and the empty ones too low, so the real gap may be much wider than r²SCAN's.", "r²SCAN can choose the wrong magnetic order, or give one to a crystal that really has none."], "structure": {"cell": {"a": 6.828, "b": 4.127, "c": 7.324, "beta": 110.44}, "sites": [["Li", "1a", 0, 0, 0], ["Li", "1f", 0, 0.5, 0.5], ["Np", "1e", 0.5, 0.5, 0], ["Sn", "1g", 0.5, 0, 0.5], ["Se", "2m", 0.2477, 0, 0.7551], ["Se", "2n", 0.2492, 0.5, 0.2306]], "relaxed_in": "r²SCAN", "starting_structure": "a calculated one from the Alexandria database"}, "values": {"mean_charges_e": {"Li": 0.91, "Np": 1.87, "Sn": 0.98, "Se": -1.17}, "charges_of_unlike_sites_e": {"Se1": -1.2, "Se2": -1.14}, "mean_basin_volumes_Å3": {"Li": 4.3, "Np": 20.5, "Sn": 22.4, "Se": 35.5}}, "ground_state": {"method": "r²SCAN", "program": "our DFT code", "energy_above_hull_meV_per_atom": 47, "magnetic_order": "antiferromagnetic"}, "run_times": {"this_property": ["Our DFT code, r²SCAN single point with Bader charges (16 atoms, 96 k-points, spin-polarised): 6.7 min on 16 vCPUs (Intel Xeon)."]}}